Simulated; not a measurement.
{"formula": "TbIrGe", "space_group": "Pnma", "property": "electric field gradients and quadrupole couplings", "method": {"name": "r²SCAN", "program": "our DFT code", "known_error": "These runs use's own PAW data, which differ from the ground state's."}, "notes": ["The gradients are for atoms at rest. Vzz is the tensor's principal value of largest size. A coupling is the size of eQVzz/h, for the isotope's tabulated quadrupole moment Q (Stone, IAEA, INDC(NDS)-0833, 2021).", "Spin–orbit coupling is left out, which can move the gradients at and beside Ir. In our tests it moved some heavy elements' by next to nothing, and Bi's in Bi₂Se₃ by over half.", "In our tests on five metals of lanthanides with 4f in the core, each relaxed in both codes, our DFT code's and VASP's gradients at atoms other than the lanthanide and Pt differed by up to a quarter, and small ones and their asymmetries by more.", "Any hyperfine field from the 4f moments of Tb is left out.", "The remaining notes are on the crystal's structure and ground state.", "Tb is calculated as trivalent, with its 4f electrons held in the core, so their moment and levels are left out. Its PAW file is pslibrary's, regenerated with an added f projector that was set by agreement with VASP.", "The ground state's values with spin–orbit coupling are our DFT code's without it, plus the changes that VASP finds in r²SCAN, since our DFT code can't add it with our PAW files that hold 4f electrons in the core."], "caution": "Some of these results are doubtful; see the notes after them.", "values": {"sites": {"Tb": {"Vzz_1e21_V_per_m2": null}, "Ir": {"Vzz_1e21_V_per_m2": 13.9, "asymmetry": 0.86, "Vzz_axis": "at 19° to its shortest bond (to Ge)", "isotope": "191Ir", "quadrupole_coupling_size_MHz": 275, "highest_NQR_line_MHz": 153}, "Ge": {"Vzz_1e21_V_per_m2": 4.32, "asymmetry": 0.37, "isotope": "73Ge", "quadrupole_coupling_size_MHz": 20.5, "highest_NQR_line_MHz": 3.37}}}, "structure": {"cell": {"a": 6.904, "b": 4.307, "c": 7.563}, "sites": [["Tb", "4c", 0.002, 0.25, 0.1922], ["Ir", "4c", 0.1594, 0.25, 0.567], ["Ge", "4c", 0.294, 0.25, 0.8919]], "relaxed_in": "r²SCAN", "starting_structure": "a calculated one from the Materials Project"}, "ground_state": {"method": "r²SCAN", "program": "our DFT code", "energy_above_hull_meV_per_atom": 0, "magnetic_order_without_4f_moments": "none"}, "notes_on_the_results": {"notes": ["In 10²¹ V/m², Vzz comes out as −6.55 (asymmetry 0.78) at Tb. That isn't given as a value, since the 4f electrons are frozen as a round shell, which leaves out their own gradient.", "By Löwdin's projections in our DFT code, Ir's d orbitals hold 8.06 electrons, and dxy + dx²−y² − (dxz + dyz)/2 − dz² is +0.07, with z along the axis of Vzz. These counts move charge from anions to cations, so they compare only between sites with like neighbours, and to about 0.03 electron. A positive imbalance makes Vzz more positive, but uneven p orbitals, which aren't counted, often outweigh it.", "The gradient at Ir is less sure than the known error says.", "At Ge, a coarser mesh of k-points may change the gradient by up to a quarter, or by 0.04 × 10²¹ V/m² where it is small.", "Where the asymmetry is near 1, Vzz's sign and axis say little."]}, "run_times": {"this_property": ["Our DFT code, r²SCAN single point with electric field gradients (12 atoms, 840 k-points): 2.6 min on 4 vCPUs (Intel Xeon).", "Our DFT code, r²SCAN single point with electric field gradients on a coarser k-mesh as a check (12 atoms, 400 k-points): 30 s on 4 vCPUs (Intel Xeon).", "Our DFT code, r²SCAN single point (12 atoms, 400 k-points): 17 s on 16 vCPUs (AMD EPYC).", "Together these used 17 vCPU-minutes."]}}